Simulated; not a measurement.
{"formula": "LaTaON2", "space_group": "Pmc2_1", "property": "band gap", "method": {"name": "HSE06, without phonons or spin–orbit coupling, but for the values that name the coupling", "program": "dft", "known_error": "In our tests on 25 oxides of early transition metals to which it gave 2 to 4 eV, HSE06 missed the measured gap, mostly an edge of absorption, by 0.4 eV on average, and was usually too wide."}, "notes": ["The change that spin–orbit coupling makes to the gap is from HSE06 made self-consistent with it.", "Coordinates of k are in the reciprocal axes of the conventional cell."], "values": {"band_gap_eV": 2.02, "gap_type": "indirect", "valence_top_at": "zone-boundary point k = (0.5, 0, 0)", "conduction_bottom_at": "Γ", "least_direct_gap_eV": 2.46, "least_direct_gap_at": "Γ", "band_gap_with_spin_orbit_eV": 2.0, "least_direct_gap_with_spin_orbit_eV": 2.43}, "measured": ["Measured on LaTaN2O (alloy, Imma): band gap 2.0 eV (optical measurement).", "Measured on LaTaON2 (phase not stated): optical gap 2.0 eV (powder, diffuse reflectance onset).", "Measured on LaTaON2 (perovskite): optical gap 2.0 eV (powder, from absorption onset wavelength, diffuse reflectance).", "Measured on LaTaON2 (perovskite): optical gap 2.0 eV (powder, 298 K, diffuse reflectance onset)."], "structure": {"cell": {"a": 4.083, "b": 5.685, "c": 5.747}, "sites": [["La", "2a", 0, 0.2477, 0], ["Ta", "2b", 0.5, 0.2594, 0.4846], ["O", "2b", 0.5, 0.0583, 0.1437], ["N", "2a", 0, 0.2185, 0.4501], ["N", "2b", 0.5, 0.4587, 0.7545]], "relaxed_in": "r²SCAN", "starting_structure": "a calculated one from the Open Quantum Materials Database"}, "ground_state": {"method": "r²SCAN", "program": "dft", "energy_above_hull_meV_per_atom": 11, "band_gap_eV": 1.48, "band_gap_with_spin_orbit_eV": 1.46, "magnetic_order": "none"}, "notes_on_the_results": {"notes": ["The remaining notes are on the crystal's structure and ground state.", "The crystal lies 11 meV per atom above another structure of this formula, one from OQMD in space group P1."]}, "run_times": {"this_property": ["HSE06 single point with band energies (10 atoms, 175 k-points, bands at 7 k-points): 25 s on 16 vCPUs (AMD EPYC).", "HSE06 single point (10 atoms, 36 k-points): 9 s on 16 vCPUs (AMD EPYC).", "HSE06+SOC single point (10 atoms, 36 k-points): 40 s on 16 vCPUs (AMD EPYC).", "Together these used 20 vCPU-minutes."]}}